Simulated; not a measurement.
{"formula": "CuAlP2Se6", "space_group": "R3", "property": "electronic permittivity and Born charges", "method": {"name": "HSE06 perturbation theory, with the ions held, on the structure from r²SCAN+rVV10", "program": "dft", "known_error": "In our tests of HSE06 on 19 crystals without moments, the electronic permittivity was typically 2% from the measured one, and at worst 35% too low."}, "notes": ["Those differ slightly, which adds to the error of any difference between the runs, and can by itself fail a check.", "The indices and the reflectance, at normal incidence, hold well below the gap and above the vibrations, and the polarisability is by Clausius and Mossotti's relation. A single permittivity is a mean over directions, and the single index and the reflectance follow from the mean electronic permittivity. The principal indices are listed lowest first, and the birefringence is their spread.", "Tensors have x along a and y in the plane of a and b, and a Born tensor is that of the atom at its site's listed position, with a row for each direction of the field. An element's sites are numbered in the structure's order.", "The structure's stability wasn't tested in HSE06.", "The remaining notes are on the crystal's structure and ground state.", "r²SCAN+rVV10 puts Cu's and Ag's filled d levels too high, so such a compound's gap is typically 0.6 to 1.1 eV too narrow, and can close."], "caution": "Some of these results are doubtful; see the notes after them.", "values": {"electronic_permittivity": 7.24, "refractive_index": 2.69, "principal_refractive_indices": [2.202, 2.903, 2.903], "birefringence": 0.701, "reflectance_below_the_gap": 0.21, "electronic_polarisability_Å3_per_formula_unit": 37.1, "electronic_permittivity_tensor": [[8.43, 0, 0], [0, 8.43, 0], [0, 0, 4.85]], "born_charges_e": [{"site": "Cu", "mean": 0.62, "tensor": [[0.72, -0.15, 0], [0.15, 0.72, 0], [0, 0, 0.44]]}, {"site": "Al", "mean": 3.09, "tensor": [[3.59, 0.31, 0], [-0.31, 3.59, 0], [0, 0, 2.09]]}, {"site": "P1", "mean": 1.49, "tensor": [[1.9, 0.26, 0], [-0.26, 1.9, 0], [0, 0, 0.65]]}, {"site": "P2", "mean": 1.7, "tensor": [[2.22, -0.65, 0], [0.65, 2.22, 0], [0, 0, 0.66]]}, {"site": "Se1", "mean": -1.26, "tensor": [[-1.64, -0.34, 0.09], [-0.34, -1.44, 0.23], [0.03, 0.12, -0.69]]}, {"site": "Se2", "mean": -1.04, "tensor": [[-1.43, 0.05, -0.33], [-0.11, -1.1, 0.08], [-0.11, 0.01, -0.58]]}]}, "structure": {"cell": {"a": 6.299, "c": 20.07}, "sites": [["Cu", "3a", 0, 0, 0], ["Al", "3a", 0, 0, 0.4033], ["P", "3a", 0, 0, 0.6747], ["P", "3a", 0, 0, 0.7848], ["Se", "9b", 0.0105, 0.3477, 0.1454], ["Se", "9b", 0.0252, 0.6497, 0.9774]], "relaxed_in": "r²SCAN+rVV10", "starting_structure": "a calculated one from the Materials Project"}, "ground_state": {"method": "r²SCAN+rVV10", "program": "dft", "energy_above_hull_meV_per_atom": 0, "magnetic_order": "none"}, "notes_on_the_results": {"notes": ["The field's k-mesh was a little too coarse. So HSE06's response is corrected by two thirds of the change that r²SCAN shows from that mesh to a converged one, since HSE06's electronic permittivity changed by about that share in our tests. Uncorrected, the mean electronic permittivity is 7.14.", "The remaining notes are on the crystal's structure and ground state.", "The crystal's relaxation moved far from the starting structure."]}, "run_times": {"this_property": ["HSE06 single point (10 atoms, 25 k-points): 13 s on 16 vCPUs (AMD EPYC).", "HSE06 DFPT permittivity and Born charges with their ground state (10 atoms, 25 k-points): 9.4 min on 16 vCPUs (AMD EPYC).", "HSE06 DFPT permittivity and Born charges with their ground state (10 atoms, 81 k-points): 28 min on 32 vCPUs (AMD EPYC).", "r²SCAN DFPT permittivity and Born charges with their ground state (10 atoms, 25 k-points): 2.4 min on 4 vCPUs (AMD EPYC).", "r²SCAN DFPT permittivity and Born charges with their ground state (10 atoms, 81 k-points): 85 s on 16 vCPUs (AMD EPYC).", "r²SCAN DFPT permittivity and Born charges with their ground state (10 atoms, 81 k-points, further k-points of its own for the field's response): 3.8 min on 4 vCPUs (Intel Xeon Platinum 8488C).", "Together these used 18 vCPU-hours."]}}